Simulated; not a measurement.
{"material": "amorphous Hf₅₀Zr₃₄Al₁₆ oxynitride with 23% N", "family": "amorphous high-κ oxides", "design": {"base": "Hf", "second": "Al", "second_percent": 16, "third": "Zr", "third_percent": 34, "fourth": null, "fourth_percent": 0, "nitrogen": 23}, "nominal_atomic_percent": {"Al": 5.88, "Hf": 18.37, "N": 14.55, "O": 48.71, "Zr": 12.49}, "method": "One cell of this glass, which learned potentials quenched from the melt and DFT then relaxed. One cell's values scatter about the glass's. Springs kept the hot anions from pairing. So fast a quench leaves more disorder than a real glass has, and the composition may really crystallise or unmix. VASP then calculated the cells in r²SCAN+rVV10 at one k-point, without spin. A cell counts as relaxed if no force is over 0.15 eV/Å. A learned potential proposes how the ions follow a strain or a field, and directions in which it slides are pinned. That can leave one cell's modulus a fifth too high. The moduli are Voigt's averages, an upper bound. Neighbours are counted within 1.32 times the cation's usual distance to its three nearest anions, and their means are over the cations. The mean bond length averages each kind of bond's median. The formation energy is from the elements' crystals and molecules, whose runs had their own cutoff and k-meshes, with no correction. The electrons' responses are plain r²SCAN's. The spectrum is of independent electrons on a finer mesh, with the empty bands raised by HSE06's shift. Tauc's line is fitted where α is 30,000 to 200,000 per cm, and no gap is given where it ends well below the cells' lowest transitions. The index is at 633 nm, from ε∞ in a finite field, with that spectrum's dispersion.", "check_against_measurements": {"summary": "Against measurements on dense films and bulk glasses of oxides and oxynitrides, this method's mean error, and its root-mean-square error in a change, were: density 1% low and 5% (45 cases); Young's modulus 18% low and 21% (29 cases); index 1% high and 3% (34 cases); dielectric constant κ 3% low and 37% (76 cases); Tauc gap 13% low and 23% (31 cases, and 1 with no value). Over amorphous materials of all sorts, they were 1% high and 2% for 50 bond lengths, and 1% high and 13% for 53 coordination numbers. No formation energy or thermal conductivity was compared.", "properties": {"density": {"bar": "met", "least_change_taken_as_resolved": "12%"}, "Young's modulus": {"bar": "missed, with an error in a change of 21% (23% among films), against a bar of 11% and 64% for predicting no change", "least_change_taken_as_resolved": "26%"}, "refractive index": {"bar": "missed, with an error in a change of 4.1% among films, against a bar of 3.5% and 19% for predicting no change", "least_change_taken_as_resolved": "7%"}, "dielectric constant κ": {"bar": "missed, with an error in a change of 37% (45% among films), against a bar of 15% and 90% for predicting no change", "least_change_taken_as_resolved": "57%"}, "Tauc gap": {"bar": "missed, with an error in a change of 23%, against a bar of 9% and 39% for predicting no change", "least_change_taken_as_resolved": "26%"}, "mean bond length": {"bar": "missed, with an error in a change of 2.7% among films, against a bar of 2% and 22% for predicting no change", "least_change_taken_as_resolved": "4%"}, "mean coordination number": {"bar": "missed, with an error in a change of 13% (15% among films), against a bar of 10% and 69% for predicting no change", "least_change_taken_as_resolved": "17%"}}}, "known_limit": "In the comparison with measurements, five of nine films with much La or Zr had a calculated κ of 1.6 to 1.8 times the measured one, though two of LaLuO₃ had a third too little. So a rise in κ that comes from adding either may not be real.", "atoms_in_the_cell": {"Al": 6, "Hf": 18, "N": 14, "O": 48, "Zr": 12}, "density_g_per_cm3": 7.442, "youngs_modulus_gpa": 148.165, "mean_coordination": 5.917, "mean_bond_length_angstrom": 2.105, "formation_energy_ev_per_atom": -3.134, "static_dielectric_constant": 24.581, "refractive_index": 2.246, "tauc_gap_ev": 3.772, "bulk_modulus_gpa": 145.2, "shear_modulus_gpa": 55.704, "electronic_dielectric_constant": 4.82, "hse06_gap_between_levels_at_gamma_ev": 4.111, "failures": [], "structure_from_the_learned_potential": {"cubic_cell_side_angstrom": 10.67, "positions_angstrom": {"Al": [[8.901, 10.108, 6.887], [9.764, 5.134, 7.533], [2.648, 7.322, 3.966], [5.452, 4.479, 9.7], [7.889, 2.715, 10.599], [5.594, 7.411, 9.661]], "Hf": [[6.45, 10.385, 9.821], [9.059, 0.313, 1.539], [10.087, 9.108, 3.944], [7.315, 4.527, 5.295], [7.451, 2.189, 7.394], [9.954, 5.294, 0.268], [1.604, 3.768, 6.315], [0.012, 5.729, 3.833], [8.762, 7.729, 8.996], [4.866, 6.132, 6.868], [0.05, 2.588, 9.458], [1.371, 7.878, 0.985], [0.502, 8.082, 6.728], [1.278, 0.692, 6.199], [6.491, 5.345, 1.633], [4.934, 2.237, 1.522], [1.649, 1.967, 3.41], [5.969, 9.649, 6.791]], "N": [[7.964, 9.057, 10.638], [9.883, 9.173, 8.192], [0.613, 4.168, 8.121], [2.792, 2.037, 6.99], [6.374, 3.55, 0.434], [7.71, 2.144, 5.308], [0.979, 7.709, 4.607], [8.206, 9.649, 2.937], [0.451, 2.332, 5.234], [7.687, 9.322, 5.651], [6.458, 7.486, 2.19], [7.419, 0.182, 7.926], [3.704, 3.87, 9.687], [10.389, 10.016, 5.713]], "O": [[1.86, 9.76, 7.493], [4.683, 10.305, 8.385], [4.114, 6.656, 4.772], [1.048, 4.209, 10.57], [5.517, 0.212, 2.06], [10.577, 9.065, 1.906], [8.963, 4.475, 4.03], [10.551, 0.979, 2.904], [8.406, 5.828, 1.379], [3.098, 5.082, 7.013], [4.369, 4.532, 1.934], [10.27, 0.735, 10.616], [1.733, 7.235, 8.051], [2.453, 6.309, 0.243], [5.276, 4.18, 5.704], [2.004, 9.125, 10.188], [5.53, 9.178, 4.028], [6.33, 5.015, 3.556], [9.115, 7.239, 3.785], [5.392, 0.468, 5.617], [9.444, 3.332, 0.49], [2.37, 5.662, 3.312], [0.359, 5.218, 5.697], [5.48, 2.355, 7.654], [2.48, 0.571, 4.553], [1.839, 1.465, 9.611], [5.977, 5.118, 8.159], [2.991, 8.242, 2.423], [5.023, 8.832, 10.555], [9.603, 6.877, 7.131], [2.962, 3.352, 4.599], [6.73, 8.099, 8.492], [8.459, 4.175, 6.864], [0.693, 3.79, 2.864], [10.648, 1.156, 7.899], [6.728, 6.439, 5.779], [4.127, 6.854, 8.8], [8.605, 2.648, 8.972], [5.264, 2.239, 3.582], [0.427, 6.164, 1.816], [8.041, 1.662, 2.69], [4.939, 1.169, 10.424], [5.729, 6.024, 10.607], [7.591, 1.01, 0.231], [9.017, 5.614, 9.192], [10.207, 7.436, 10.536], [4.496, 8.234, 6.787], [2.879, 2.455, 1.798]], "Zr": [[3.687, 1.941, 8.942], [4.983, 8.903, 2.075], [2.256, 4.553, 1.519], [4.271, 4.802, 3.961], [3.316, 8.736, 8.496], [0.553, 10.331, 9.256], [9.366, 2.483, 4.09], [6.665, 0.494, 3.891], [4.423, 2.205, 5.753], [2.349, 5.321, 9.011], [7.077, 7.859, 4.325], [8.483, 7.984, 1.541]]}}, "structure_relaxed_by_dft": {"cubic_cell_side_angstrom": 10.663, "positions_angstrom": {"Al": [[8.86, 10.046, 6.848], [9.587, 5.073, 7.737], [2.677, 7.321, 3.938], [5.451, 4.48, 9.708], [7.902, 2.708, 10.592], [5.569, 7.42, 9.667]], "Hf": [[6.457, 10.369, 9.804], [9.053, 0.309, 1.512], [10.167, 9.187, 3.888], [7.287, 4.512, 5.306], [7.434, 2.171, 7.396], [9.939, 5.292, 0.318], [1.564, 3.804, 6.333], [0.011, 5.741, 3.789], [8.727, 7.727, 9.009], [4.856, 6.117, 6.873], [0.068, 2.565, 9.492], [1.397, 7.89, 0.984], [0.474, 7.966, 6.679], [1.26, 0.685, 6.198], [6.492, 5.355, 1.641], [4.947, 2.254, 1.512], [1.649, 1.984, 3.403], [5.924, 9.645, 6.774]], "N": [[8.002, 9.065, 10.62], [9.875, 9.108, 8.125], [0.526, 4.187, 8.108], [2.772, 2.042, 7.0], [6.392, 3.554, 0.431], [7.692, 2.152, 5.297], [1.001, 7.795, 4.512], [8.207, 9.647, 2.928], [0.452, 2.361, 5.221], [7.623, 9.303, 5.65], [6.476, 7.484, 2.166], [7.418, 0.163, 7.915], [3.692, 3.867, 9.742], [10.349, 10.014, 5.705]], "O": [[1.828, 9.712, 7.442], [4.65, 10.308, 8.377], [4.107, 6.628, 4.787], [1.037, 4.22, 10.548], [5.51, 0.24, 2.083], [10.584, 9.098, 1.816], [8.992, 4.496, 4.121], [10.564, 0.906, 2.94], [8.438, 5.782, 1.499], [3.111, 5.032, 7.069], [4.414, 4.526, 1.921], [10.254, 0.719, 10.576], [1.733, 7.205, 8.016], [2.465, 6.315, 0.232], [5.252, 4.175, 5.702], [1.991, 9.111, 10.152], [5.537, 9.149, 4.013], [6.339, 5.101, 3.59], [9.139, 7.288, 3.783], [5.376, 0.472, 5.584], [9.463, 3.3, 0.5], [2.424, 5.678, 3.231], [0.647, 5.392, 5.587], [5.465, 2.333, 7.652], [2.494, 0.608, 4.563], [1.844, 1.454, 9.627], [5.958, 5.095, 8.155], [3.013, 8.242, 2.39], [5.037, 8.845, 10.564], [9.593, 6.763, 7.178], [2.934, 3.364, 4.591], [6.695, 8.136, 8.507], [8.387, 4.14, 6.906], [0.691, 3.798, 2.816], [0.009, 1.153, 7.897], [6.74, 6.428, 5.827], [4.115, 6.852, 8.8], [8.617, 2.63, 8.965], [5.262, 2.305, 3.566], [0.442, 6.194, 1.806], [8.05, 1.663, 2.679], [4.957, 1.164, 10.423], [5.755, 6.028, 10.592], [7.585, 1.004, 0.219], [8.857, 5.601, 9.306], [10.213, 7.389, 10.497], [4.472, 8.226, 6.776], [2.892, 2.454, 1.806]], "Zr": [[3.688, 1.924, 8.952], [4.987, 8.919, 2.064], [2.292, 4.542, 1.479], [4.268, 4.779, 3.942], [3.286, 8.731, 8.463], [0.515, 10.288, 9.214], [9.364, 2.481, 4.088], [6.671, 0.489, 3.884], [4.384, 2.199, 5.742], [2.331, 5.325, 9.019], [7.085, 7.821, 4.333], [8.486, 7.976, 1.56]]}}, "run_times": ["melt and quench on the learned potential PET-MAD-S 1.6 (with VASP's single points, to correct its pressure), 6 runs (95 to 101 atoms): 4,795 to 7,628 s each on 4 vCPUs (AMD EPYC).", "r²SCAN+rVV10 relaxation in VASP, 6 runs (95 to 101 atoms): 378 to 895 s each on 16 vCPUs (AMD EPYC).", "r²SCAN response to a field in VASP, 4 runs (98 to 101 atoms): 1,254 to 1,779 s each on 16 vCPUs (AMD EPYC, Intel Xeon).", "r²SCAN+rVV10 force constants in VASP, 4 runs (98 to 101 atoms): 670 to 908 s each on 16 vCPUs (AMD EPYC).", "r²SCAN+rVV10 elastic constants in VASP, 6 runs (95 to 101 atoms): 739 to 1,843 s each on 16 vCPUs (AMD EPYC, Intel Xeon).", "HSE06 levels in VASP, 4 runs (98 to 101 atoms): 223 to 368 s each on 16 vCPUs (AMD EPYC, Intel Xeon).", "r²SCAN optical spectrum in VASP, 4 runs (98 to 101 atoms): 653 to 1,394 s each on 16 vCPUs (AMD EPYC)."]}